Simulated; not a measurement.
{"material": "amorphous SiO₂/largely crystalline HfO₂ with an oxide layer of 75% Sr and 25% V", "family": "dipole layers between amorphous silica and largely crystalline hafnia", "design": {"dopant": "V", "codopant": "Sr", "share": 75}, "added_cations_1e14_per_cm2": {"Sr": 5.44, "V": 1.81}, "method": "Learned potentials made this structure. NEP89 quenched the two films, and PET-MAD relaxed them, and then, with every mass set to 25 u, melted the middle of the stack at 5000 K, held it at 3200 K for 4.5 ps, cooled it to 1400 K in 9 ps and then to 100 K, and relaxed it. r²SCAN at 500 eV (PAW, Γ point, dipole correction) then relaxed it for up to 12 steps, towards 0.12 eV/Å. Atoms tagged 0 stayed where the potentials put them, and those tagged 2 moved as one body. The undoped stacks' and crystalline oxides' values were calculated beforehand in the DFT code, with the same PAW files. A threshold shift is the vacuum step of a blank, which is the same stack with a layer of HfO₂, less this stack's.", "check_against_measurements": "This method missed its check: for six elements, differences between mean shifts were 0.32 V off, where 0.25 was allowed and predicting no change gives 0.44. That supports a large change's direction, and not its size. The other quantities are unchecked. Measured with Sr alone, in other stacks: the most negative of five caps of unknown dose (Kirsch et al., Applied Physics Letters, 2008), whose shifts were 0.25 to 0.6 V in size (Sivasubramani et al., VLSI Symposium 2007). No measured shift was compared for V.", "limits": "There is no silicon channel, gate metal or fixed charge, and the layer was put at the interface by hand. The potentials have no explicit long-range electrostatics. PET-MAD's energies favour large dipoles more than r²SCAN's do, so it probably exaggerates differences between layers. The slab's free faces can set its gap. The melt's height is fixed by an assumed volume for each oxide, which the added thickness mostly repeats.", "note": "This is one small glass. Its step scatters from glass to glass by 0.6 to 1.2 V, depending on the layer, so only the mean of many is a prediction. A state's shares are as the DFT code divides it among the atoms, and another division would give other shares.", "zero_of_the_shifts": "The blank only adds HfO₂ to HfO₂, which should shift nothing, yet its vacuum step lies 0.26 ± 0.05 V from that of the stack with no layer, for an unknown cause. So the zero of these shifts is unsure by about that much, and those from the blank were mostly more negative than the measured ones.", "threshold_shift_of_all_cells_V": {"mean": -0.966, "standard_error": 0.083, "cells": 128, "mean_from_the_stack_with_no_layer": -0.702}, "r2SCAN": {"vacuum_step_hafnia_less_silica_eV": 0.549, "slab_gap_eV": 2.543, "highest_filled_state_shares": {"O": 0.95, "Si": 0.0, "Hf": 0.05, "Sr": 0.0, "V": 0.0}, "lowest_empty_state_shares": {"O": 0.28, "Si": 0.0, "Hf": 0.03, "Sr": 0.0, "V": 0.68}, "threshold_shift_V": -2.251, "largest_force_left_eV_per_angstrom": 0.347, "dopants": {"Sr": {"effective_coordination_number": 4.98, "oxygen_bond_angstrom": 2.544, "share_of_its_oxygens_on_Si": 0.59, "share_of_its_oxygens_on_Hf": 0.41}, "V": {"effective_coordination_number": 3.51, "oxygen_bond_angstrom": 1.717, "share_of_its_oxygens_on_Si": 0.25, "share_of_its_oxygens_on_Hf": 0.38}}, "Si_O_Si_bridges": 41, "oxygens_on_one_Si": 14, "O_O_bonds": 0}, "structure_from_the_learned_potentials": {"cell_angstrom": [10.5, 10.5, 29.0], "elements": "O O O O O Si Si Si Si O Si Si O O O O O O O O Si Si O O Si Si O O O O Si O O Si Si O O Si O O Si Si Si Si O Si O O O O O O Si Si O O O Si O O O O O Si O O O O O Si O O Hf O Hf Hf Hf Hf O O O O O O O O O O O Hf O O O O O O O O O O O O O O Hf Hf Hf O O O O O Hf Hf Hf O O O O O Hf Hf Hf Hf Hf Hf O Hf O Hf Hf O O O O O Hf Hf O O Hf O O O O O O Sr O V O O Sr O Sr O Sr Sr O O V O Sr", "tags": "0110100111100100111001010110001111000011111110111000011100000000001110012211112111212112212221211212122112122121212112121221222211221111212221121111111111111111111", "positions_angstrom": [[1.5, 6.109, 8.537], [6.434, 0.038, 10.356], [8.33, 10.269, 12.218], [9.453, 1.032, 5.21], [7.495, 5.257, 14.239], [4.208, 8.184, 6.216], [9.647, 2.476, 6.005], [8.215, 6.517, 13.507], [2.165, 9.054, 10.782], [3.661, 9.794, 10.606], [7.144, 4.809, 9.422], [3.072, 6.487, 8.404], [7.533, 4.379, 7.907], [6.548, 6.296, 9.414], [8.498, 3.562, 5.592], [2.8, 2.696, 7.53], [2.154, 1.658, 9.792], [0.335, 5.029, 11.419], [2.372, 1.64, 12.713], [9.347, 2.106, 7.568], [7.524, 4.675, 6.32], [9.528, 5.785, 10.936], [7.769, 8.031, 7.649], [3.78, 5.906, 16.019], [6.704, 9.218, 7.679], [0.446, 7.374, 8.822], [9.9, 7.069, 9.997], [3.265, 4.152, 5.445], [8.193, 6.123, 5.936], [9.105, 8.671, 5.409], [1.53, 1.341, 11.406], [5.286, 3.536, 16.048], [8.94, 0.702, 9.733], [5.918, 2.94, 11.518], [9.963, 10.041, 5.722], [0.976, 9.902, 5.202], [5.645, 8.907, 6.494], [2.952, 1.328, 8.394], [4.792, 1.741, 11.178], [1.155, 10.244, 11.284], [5.765, 8.08, 13.028], [5.489, 7.419, 9.89], [7.811, 0.662, 11.005], [6.458, 10.166, 17.285], [8.68, 4.706, 10.001], [2.338, 2.895, 5.973], [7.4, 2.196, 11.424], [3.928, 6.755, 9.792], [5.671, 7.781, 11.419], [3.351, 7.867, 7.569], [0.69, 3.065, 5.841], [9.98, 10.101, 7.344], [4.397, 5.188, 6.083], [4.858, 0.388, 10.238], [5.736, 8.699, 8.93], [4.9, 6.822, 13.636], [5.934, 4.643, 5.88], [2.359, 10.478, 5.818], [3.961, 5.355, 7.652], [3.424, 9.337, 5.396], [2.252, 0.192, 7.45], [2.692, 1.472, 5.223], [4.458, 0.77, 8.658], [8.807, 7.499, 6.542], [10.143, 7.243, 7.405], [4.354, 6.725, 5.468], [1.441, 8.555, 9.333], [0.188, 2.203, 11.399], [6.047, 3.908, 10.175], [9.003, 0.622, 8.126], [7.481, 0.161, 7.696], [2.06, 7.928, 11.884], [4.123, 5.078, 23.369], [5.273, 3.327, 23.794], [8.23, 8.817, 19.687], [5.531, 5.227, 14.911], [1.806, 5.24, 15.944], [0.233, 0.132, 18.552], [0.023, 3.337, 23.798], [8.918, 10.237, 14.742], [1.807, 6.585, 20.112], [1.988, 4.702, 14.083], [2.831, 3.335, 23.744], [4.7, 5.86, 18.916], [5.594, 5.079, 21.98], [9.441, 1.645, 18.049], [10.137, 8.508, 18.776], [5.593, 8.58, 21.977], [0.02, 10.336, 23.792], [5.816, 3.191, 17.938], [8.078, 10.334, 23.743], [8.12, 8.584, 21.786], [5.594, 1.582, 21.975], [6.51, 1.26, 17.972], [2.828, 10.332, 23.74], [6.915, 10.329, 20.187], [1.928, 4.943, 18.038], [2.872, 1.587, 21.785], [1.43, 1.864, 18.168], [2.871, 8.586, 21.78], [6.281, 6.455, 16.275], [5.27, 10.331, 23.79], [5.268, 6.829, 23.792], [7.791, 9.415, 17.805], [4.75, 7.083, 17.409], [1.459, 10.337, 22.267], [2.811, 1.64, 19.601], [8.121, 5.083, 21.788], [0.019, 6.833, 23.794], [2.877, 7.951, 17.776], [8.076, 6.837, 23.743], [7.448, 6.9, 19.947], [6.712, 3.331, 22.268], [8.102, 1.555, 19.644], [1.462, 3.337, 22.269], [1.709, 3.389, 20.14], [7.384, 4.426, 17.869], [8.123, 1.586, 21.787], [4.154, 3.194, 19.116], [8.08, 3.334, 23.745], [3.086, 4.986, 19.709], [4.121, 8.58, 23.366], [9.371, 8.584, 23.371], [8.166, 4.969, 19.649], [6.708, 6.831, 22.268], [9.374, 5.083, 23.372], [2.827, 6.836, 23.736], [4.126, 1.58, 23.368], [9.382, 3.329, 19.854], [0.224, 3.466, 18.312], [6.71, 10.332, 22.268], [0.343, 8.586, 21.981], [9.868, 5.611, 18.641], [6.82, 3.259, 20.068], [0.739, 6.805, 16.387], [7.122, 1.555, 13.917], [9.375, 1.586, 23.372], [0.945, 7.091, 18.379], [0.344, 1.59, 21.981], [2.872, 5.081, 21.783], [1.457, 6.835, 22.265], [9.393, 0.02, 20.065], [3.508, 9.934, 15.57], [0.342, 5.085, 21.979], [5.24, 9.091, 17.615], [3.643, 0.548, 18.099], [1.356, 9.878, 17.029], [4.435, 1.305, 14.075], [5.362, 3.723, 12.805], [3.072, 9.718, 17.127], [6.4, 10.391, 15.696], [5.612, 9.664, 13.299], [3.0, 5.788, 12.249], [7.298, 7.864, 13.589], [0.117, 3.388, 13.515], [8.366, 6.25, 11.919], [8.802, 5.99, 16.382], [0.264, 3.422, 9.456], [0.169, 3.972, 16.308], [9.632, 6.822, 14.144], [7.398, 10.474, 14.125], [1.597, 0.053, 20.057], [10.396, 9.01, 13.282]]}, "structure_after_r2SCAN": {"cell_angstrom": [10.5, 10.5, 29.0], "elements": "O O O O O Si Si Si Si O Si Si O O O O O O O O Si Si O O Si Si O O O O Si O O Si Si O O Si O O Si Si Si Si O Si O O O O O O Si Si O O O Si O O O O O Si O O O O O Si O O Hf O Hf Hf Hf Hf O O O O O O O O O O O Hf O O O O O O O O O O O O O O Hf Hf Hf O O O O O Hf Hf Hf O O O O O Hf Hf Hf Hf Hf Hf O Hf O Hf Hf O O O O O Hf Hf O O Hf O O O O O O Sr O V O O Sr O Sr O Sr Sr O O V O Sr", "tags": "0110100111100100111001010110001111000011111110111000011100000000001110012211112111212112212221211212122112122121212112121221222211221111212221121111111111111111111", "positions_angstrom": [[1.5, 6.109, 8.537], [6.457, 0.068, 10.266], [8.299, 10.186, 12.122], [9.453, 1.032, 5.21], [7.759, 5.238, 14.099], [4.208, 8.184, 6.216], [9.647, 2.476, 6.005], [8.364, 6.634, 13.476], [2.199, 9.038, 10.851], [3.7, 9.766, 10.591], [7.126, 4.837, 9.4], [3.072, 6.487, 8.404], [7.533, 4.379, 7.907], [6.498, 6.295, 9.277], [8.498, 3.562, 5.592], [2.8, 2.696, 7.53], [2.169, 1.624, 9.818], [0.291, 5.041, 11.347], [2.737, 1.334, 12.726], [9.347, 2.106, 7.568], [7.524, 4.675, 6.32], [9.523, 5.867, 10.885], [7.769, 8.031, 7.649], [3.962, 5.6, 15.763], [6.704, 9.218, 7.679], [0.471, 7.384, 8.814], [9.862, 7.112, 9.917], [3.265, 4.152, 5.445], [8.193, 6.123, 5.936], [9.105, 8.671, 5.409], [1.697, 1.245, 11.554], [5.556, 3.298, 15.806], [8.989, 0.758, 9.73], [5.991, 2.921, 11.472], [9.963, 10.041, 5.722], [0.976, 9.902, 5.202], [5.645, 8.907, 6.494], [2.952, 1.328, 8.394], [4.867, 1.761, 11.141], [1.185, 10.202, 11.344], [5.836, 8.043, 12.974], [5.496, 7.419, 9.855], [7.816, 0.637, 10.964], [6.674, 9.849, 17.031], [8.622, 4.755, 10.037], [2.338, 2.895, 5.973], [7.475, 2.195, 11.383], [3.935, 6.763, 9.785], [5.808, 7.693, 11.367], [3.351, 7.867, 7.569], [0.69, 3.065, 5.841], [9.98, 10.101, 7.344], [4.397, 5.188, 6.083], [4.865, 0.381, 10.232], [5.727, 8.712, 8.915], [5.026, 6.717, 13.531], [5.934, 4.643, 5.88], [2.359, 10.478, 5.818], [3.961, 5.355, 7.652], [3.424, 9.337, 5.396], [2.252, 0.192, 7.45], [2.692, 1.472, 5.223], [4.458, 0.77, 8.658], [8.807, 7.499, 6.542], [10.143, 7.243, 7.405], [4.354, 6.725, 5.468], [1.488, 8.513, 9.398], [0.416, 2.191, 11.697], [6.048, 3.921, 10.162], [9.003, 0.622, 8.126], [7.481, 0.161, 7.696], [2.22, 7.924, 11.98], [4.445, 4.779, 23.098], [5.595, 3.028, 23.523], [8.509, 8.518, 19.428], [5.742, 5.018, 14.672], [1.965, 5.002, 15.687], [0.515, -0.134, 18.264], [0.345, 3.038, 23.527], [9.279, 10.072, 14.585], [2.101, 6.303, 19.86], [1.895, 4.612, 13.816], [3.153, 3.036, 23.474], [4.921, 5.638, 18.673], [5.916, 4.779, 21.709], [9.69, 1.358, 17.768], [10.37, 8.213, 18.438], [5.915, 8.281, 21.707], [0.342, 10.037, 23.522], [6.121, 2.902, 17.668], [8.4, 10.035, 23.473], [8.442, 8.285, 21.515], [5.916, 1.282, 21.704], [6.781, 0.939, 17.709], [3.15, 10.032, 23.47], [7.215, 10.034, 19.904], [2.151, 4.682, 17.792], [3.194, 1.288, 21.515], [1.683, 1.61, 17.887], [3.193, 8.286, 21.51], [6.436, 6.271, 16.086], [5.592, 10.031, 23.52], [5.59, 6.529, 23.522], [7.945, 8.965, 17.53], [4.892, 6.839, 17.164], [1.781, 10.037, 21.997], [3.092, 1.375, 19.292], [8.444, 4.783, 21.518], [0.341, 6.534, 23.523], [3.036, 7.758, 17.56], [8.398, 6.538, 23.473], [7.744, 6.6, 19.684], [7.034, 3.032, 21.998], [8.389, 1.259, 19.382], [1.784, 3.038, 21.999], [2.014, 3.076, 19.871], [7.632, 4.199, 17.603], [8.445, 1.287, 21.516], [4.438, 2.918, 18.81], [8.402, 3.035, 23.474], [3.354, 4.69, 19.448], [4.443, 8.28, 23.096], [9.693, 8.284, 23.101], [8.43, 4.668, 19.4], [7.03, 6.531, 21.998], [9.696, 4.784, 23.102], [3.149, 6.536, 23.466], [4.448, 1.281, 23.098], [9.661, 3.04, 19.592], [0.456, 3.198, 18.035], [7.032, 10.033, 21.997], [0.665, 8.286, 21.711], [10.122, 5.347, 18.408], [7.105, 2.956, 19.782], [1.013, 6.636, 16.125], [7.502, 1.449, 13.934], [9.697, 1.286, 23.102], [1.187, 6.776, 18.172], [0.666, 1.29, 21.711], [3.194, 4.781, 21.513], [1.779, 6.535, 21.994], [9.69, -0.281, 19.766], [3.637, 9.428, 15.212], [0.664, 4.785, 21.709], [5.38, 8.855, 17.352], [3.842, 0.36, 17.607], [1.517, 9.651, 16.611], [4.714, 1.068, 14.132], [5.55, 3.716, 12.803], [3.262, 9.444, 16.805], [6.642, 10.083, 15.45], [5.64, 9.621, 13.103], [3.057, 5.722, 12.154], [7.346, 7.891, 13.644], [-0.276, 3.549, 13.571], [8.438, 6.419, 11.889], [8.852, 6.18, 16.38], [0.112, 3.22, 9.695], [0.345, 3.752, 16.073], [9.757, 6.919, 14.165], [7.776, 10.338, 13.958], [1.932, -0.247, 19.716], [11.421, 8.73, 14.245]]}, "run_times": ["melt and quench of 2 cells with the learned potential PET-MAD, 64 runs (163 atoms): 2,560 to 5,248 s each on 4 vCPUs (AMD EPYC, Intel Xeon).", "r²SCAN relaxation, 128 runs (163 atoms): 107 to 1,574 s each on 16 vCPUs (AMD EPYC, Intel Xeon).", "HSE06 single point, 4 runs (163 atoms): 439 to 1,027 s each on 16 vCPUs (AMD EPYC, Intel Xeon)."]}